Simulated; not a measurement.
{"formula": "KRaAs", "space_group": "Pnma", "property": "relaxed structure and formation energy", "method": {"name": "r²SCAN+rVV10", "program": "dft", "known_error": "On compounds with a large volume per atom in our tests, it missed measured formation enthalpies by 0.06 eV per atom and volumes by 1.7% on average."}, "notes": ["A learned potential took the relaxation's first steps, and DFT finished it. No distortion of lower symmetry was looked for, except any that an order of spins or orbitals brings, so the crystal may be unstable against one.", "The values with spin–orbit coupling rest on a further run, with no atom moved. All the others leave it out.", "The hull is built from a list of measured and predicted phases of these elements, in the same method. Most of those were relaxed by a learned potential and then loosely by DFT, which in a few left the potential's cell as it was.", "The formation energy is relative to bcc K, bcc Ra and grey As.", "Our list of phases has no other structure of this formula, so none was compared.", "Nearly all the compounds of Ra from which the hull is built are copies of like elements' compounds, so a missing competing phase is likelier than usual.", "Radium has no stable isotope, so this crystal is radioactive."], "caution": "Some of these results are doubtful; see the notes after them.", "structure": {"cell": {"a": 11.225, "b": 5.615, "c": 7.965}, "sites": [["K", "4c", 0.1053, 0.25, 0.0153], ["Ra", "4c", 0.1398, 0.25, 0.5132], ["As", "4c", 0.3751, 0.25, 0.7734]], "relaxed_in": "r²SCAN+rVV10", "before_relaxation": {"source": "a guess, made by putting other elements into another crystal's structure, with its cell estimated from like compounds, by learned potentials and a fit to DFT's volumes", "space_group": "Pnma", "cell": {"a": 11.388, "b": 5.641, "c": 8.024}, "sites": [["K", "4c", 0.1068, 0.25, 0.0086], ["Ra", "4c", 0.138, 0.25, 0.508], ["As", "4c", 0.3735, 0.25, 0.7679]]}}, "values": {"formation_energy_eV_per_atom": -0.891, "energy_above_hull_meV_per_atom": 0, "cohesive_energy_eV_per_atom": 2.78, "band_gap_eV": 0.7, "gap_is_direct": true, "least_direct_gap_eV": 0.7, "density_g_per_cm3": 4.5, "volume_Å3_per_atom": 41.83, "magnetic_order": "none", "formation_energy_with_spin_orbit_eV_per_atom": -0.894, "band_gap_with_spin_orbit_eV": 0.65, "least_direct_gap_with_spin_orbit_eV": 0.65, "dimensions_of_bonding": 3, "is_polar": false, "nearest_neighbours_Å": {"Ra–As": 3.36, "K–As": 3.46}, "neighbours": {"K": "4 As (1 at 3.46, 2 at 3.49 and 1 at 3.59 Å) [KAs₄ tetrahedron, angles 105 to 116°]", "Ra": "4 As (1 at 3.36, 2 at 3.40 and 1 at 3.42 Å) [RaAs₄ tetrahedron, angles 104 to 113°]", "As": "4 Ra (1 at 3.36, 2 at 3.40 and 1 at 3.42 Å) and 4 K (1 at 3.46, 2 at 3.49 and 1 at 3.59 Å) [AsRa₄K₄ cube]"}, "shortest_distances_of_other_pairs_Å": {"K–K": 3.68, "K–Ra": 3.98}, "lowest_mixture_of_other_formulas": [{"formula": "Ra3As2", "space_group": "I-42d", "share_of_atoms": 0.556, "formation_energy_eV_per_atom": -1.184, "structure_is_by_analogy": true}, {"formula": "K3As", "space_group": "P6_3/mmc", "share_of_atoms": 0.444, "formation_energy_eV_per_atom": -0.468, "structure_is_from": "the Materials Project"}], "energy_above_that_mixture_meV_per_atom": -25}, "notes_on_the_results": {"notes": ["Through its 4 As, Ra shares edges with 2 Ra, and corners with 8 Ra (Ra–As–Ra 108 to 172°). That count leaves out K.", "The relaxed crystal is itself among the listed phases, one built by analogy with a form of KBaAs.", "No moments survive from a start with parallel spins.", "The band gap is direct, at Γ.", "At its size, the gap in r²SCAN+rVV10 is typically 20 to 40% too narrow, by our tests, and can be under half the real one."]}, "run_times": {"relaxation_and_ground_state": ["The learned potential PET-MAD, first guess at the structure, which DFT may not use (12 atoms): 11 s on 4 vCPUs (AMD EPYC).", "r²SCAN+rVV10 single point, 2 runs (12 atoms): 64 s (36 k-points) and 73 s (16 k-points, spin-polarised) on 4 vCPUs (Intel Xeon).", "r²SCAN+rVV10 relaxation, 2 runs (12 atoms): 34 s (90 k-points, 2 steps) and 63 s (36 k-points, 6 steps) on 16 vCPUs (Intel Xeon).", "r²SCAN+rVV10 single point with band energies (12 atoms, 48 k-points, bands at 84 k-points): 56 s on 16 vCPUs (Intel Xeon).", "r²SCAN+rVV10 single point with band energies (12 atoms, 48 k-points, bands at 4 k-points): 41 s on 4 vCPUs (Intel Xeon).", "r²SCAN+rVV10+SOC single point with band energies (12 atoms, 36 k-points, bands at 12 k-points): 2.5 min on 16 vCPUs (Intel Xeon).", "Together these used 93 vCPU-minutes."]}}